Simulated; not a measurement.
{"formula": "SrMoO4", "space_group": "Cmcm", "property": "Seebeck coefficient against doping and temperature", "of": {"carriers": "holes"}, "method": {"name": "Boltzmann equation at a constant relaxation time, on r²SCAN's bands with spin–orbit coupling", "program": "The DFT code and BoltzTraP2 26.3.1", "known_error": "In our only tests with gaps over 1 eV in r²SCAN, on three oxides and TiCoSb, whose gaps reach 2.2 eV, it fell short of all 14 measured coefficients, typically by a third."}, "notes": ["BoltzTraP2 interpolated the bands from 92 k-points that symmetry leaves distinct, and misses further points near the edges by about 2 meV.", "Each mass is that of one parabolic band with as many holes and the same conductivity or Seebeck coefficient.", "The values without an axis are for grains of all orientations side by side.", "While one sign of carrier conducts, the coefficient depends on how the relaxation time changes with energy, and not on its length. The second set of values has scattering in proportion to the density of states, which in doped crystals missed measurements by more, nearly always falling short, and sometimes had the wrong sign.", "Doping only moves the Fermi level in the static crystal's bands, which is crude at 10²¹ per cm³. Phonon drag and polarons are left out, and whether the crystal can be so doped or so heated isn't calculated.", "The remaining notes are on the crystal's structure and ground state.", "In a wide-gap oxide of Ti, V, Nb, Ta, Mo or W, the gap in r²SCAN is typically 0 to 15% below the measured edge of absorption, by our tests."], "caution": "Some of these results are doubtful; see the notes after them.", "structure": {"cell": {"a": 7.632, "b": 6.79, "c": 7.669}, "sites": [["Sr", "4c", 0, 0.1236, 0.25], ["Mo", "4c", 0, 0.6313, 0.25], ["O", "8f", 0, 0.2106, 0.5669], ["O", "8g", 0.1847, 0.474, 0.25]], "relaxed_in": "r²SCAN", "starting_structure": "a calculated one from the Open Quantum Materials Database"}, "values": {"net_doping_per_cm3": [1e+18, 1e+19, 1e+20, 1e+21], "seebeck_coefficient_microvolt_per_K": {"300 K": [719, 521, 325, 152], "600 K": [822, 624, 426, 236], "900 K": [871, 672, 474, 279]}, "seebeck_coefficient_with_scattering_by_density_of_states_microvolt_per_K": {"300 K": [657, 459, 263, 89], "600 K": [753, 555, 358, 172], "900 K": [815, 616, 419, 227]}, "seebeck_coefficient_by_axis_microvolt_per_K": {"a": {"300 K": [711, 513, 317, 144], "600 K": [816, 618, 421, 232], "900 K": [869, 670, 472, 278]}, "b": {"300 K": [719, 521, 325, 148], "600 K": [821, 623, 425, 235], "900 K": [870, 672, 474, 278]}, "c": {"300 K": [747, 549, 354, 188], "600 K": [841, 642, 444, 249], "900 K": [877, 679, 481, 283]}}, "conductivity_over_relaxation_time_1e18_per_ohm_m_s": {"300 K": [0.0058, 0.058, 0.58, 5.6], "600 K": [0.0051, 0.051, 0.51, 4.9], "900 K": [0.0044, 0.044, 0.44, 4.3]}, "conductivity_over_relaxation_time_by_axis_1e18_per_ohm_m_s": {"a": {"300 K": [0.0083, 0.083, 0.82, 7.6], "600 K": [0.0068, 0.068, 0.67, 6.4], "900 K": [0.0058, 0.058, 0.58, 5.6]}, "b": {"300 K": [0.0069, 0.069, 0.69, 6.6], "600 K": [0.0059, 0.059, 0.59, 5.7], "900 K": [0.0051, 0.051, 0.51, 5.0]}, "c": {"300 K": [0.0024, 0.024, 0.24, 2.6], "600 K": [0.0026, 0.026, 0.26, 2.6], "900 K": [0.0024, 0.024, 0.23, 2.3]}}, "fermi_level_below_the_valence_band_top_eV": {"300 K": [-0.15, -0.09, -0.03, 0.05], "600 K": [-0.36, -0.25, -0.12, 0.01], "900 K": [-0.6, -0.42, -0.24, -0.06]}, "conductivity_mass_in_electron_masses": {"300 K": [4.8, 4.8, 4.8, 5.0], "600 K": [5.5, 5.5, 5.6, 5.8], "900 K": [6.4, 6.4, 6.4, 6.6]}, "seebeck_mass_in_electron_masses": {"300 K": [5.7, 5.8, 5.8, 6.2], "600 K": [6.4, 6.4, 6.4, 6.5], "900 K": [6.2, 6.2, 6.2, 6.2]}, "highest_power_factor_over_relaxation_time_1e10_W_per_m_K2_s": {"300 K": 13, "600 K": 27, "900 K": 33}, "doping_at_that_power_factor_per_cm3": {"300 K": 1e+21, "600 K": 1e+21, "900 K": 1e+21}, "seebeck_coefficient_at_that_power_factor_microvolt_per_K": {"300 K": 152, "600 K": 236, "900 K": 279}, "gap_of_these_bands_eV": 4.38}, "ground_state": {"method": "r²SCAN", "program": "dft", "energy_above_hull_meV_per_atom": 64, "magnetic_order": "none"}, "notes_on_the_results": {"notes": ["The bands have a gap of 4.38 eV, against a gap of 4.38 eV without spin–orbit coupling.", "Within 0.3 eV of their top, the valence bands have maxima at the zone-boundary point k = (1, 0, 0) (one valley), at the zone-boundary point k = (1, 0, 0.5) (one valley, 0.06 eV lower), at the zone-boundary point k = (1, 0, 0) (one valley, 0.11 eV lower), at a point near k = (0.18, 0.68, 0) (2 valleys, 0.15 eV lower) and further off at other points. Here k is in the reciprocal axes of the conventional cell. Valleys with a barrier of under 15 meV between them count as one.", "The highest power factor is sought among the dopings of 10¹⁷ to 10²¹ per cm³ that give the coefficient the carriers' own sign, and leave the Fermi level within 0.5 eV of the gap. At 300, 600 and 900 K it is still rising at one of those limits.", "The remaining notes are on the crystal's structure and ground state.", "The crystal lies 64 meV per atom above another structure of this formula, one from the Materials Project in space group I4_1/a."]}, "run_times": {"this_property": ["r²SCAN+SOC single point with band energies, 2 runs (12 atoms, 63 k-points): 11 s (bands at 42 k-points) and 18 s (bands at 74 k-points) on 16 vCPUs (AMD EPYC).", "BoltzTraP2, band interpolation and Boltzmann transport (12 atoms, 15 bands, 92 irreducible k-points): 6 s on 4 vCPUs (AMD EPYC).", "BoltzTraP2, band interpolation and search for valleys (12 atoms, 15 bands, 92 irreducible k-points): 3 s on 4 vCPUs (AMD EPYC).", "Together these used 8.3 vCPU-minutes."]}}